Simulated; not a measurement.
{"series": "A molecule breaks one of a surface atom's bonds (the etchant: HF; the surface: α-quartz SiO₂(0001) with 9.7 geminal silanols per nm²; the site: 1; the bond: to *O (a back bond); the atom's end groups: F(OH); the atom's bonds to the solid: 2)", "what_changes": "the proton's relay", "about": "These values are gathered from the members' own records, and the series may have further members that aren't given here. A pair of members is compared in the methods that have both. The methods disagree on it if two put it in opposite orders, each by more than any stated margin, and it's otherwise too close to tell if one is within that margin. Signs are counted likewise. A percentage is null where the mean size is within the margin. Agreement between methods doesn't show that they're right.", "quantities": [{"quantity": "the barrier from the lowest earlier minimum on the surface to the saddle, in eV", "methods_and_checks": ["Plane-wave PAW DFT on slabs in the DFT code, with no zero-point terms. A learned potential proposed the structures, r²SCAN+rVV10 converged them, and any other method is a single point on those. Where 17 saddles from the same search were set against experiments, mostly for small molecules on silicon and metals, r²SCAN+rVV10's energy from the gas was off by 0.38 eV on average (70% of their mean size), and too low in 16. Against seven measured activation energies of eliminations from silanes, halodisilanes and germanes in the gas, r²SCAN+rVV10 with zero-point terms was off by 0.18 eV on average (8%), and missed our mark on the changes between like reactions (0.28 eV off, or about 100% of their mean size). On those molecules ωB97M-V (7%) and CCSD(T) (5%) met our marks. The highest step of one atom's removal didn't predict the measured activation energies of eight whole etches of Si and SiO₂, and missed our mark. Three of those, all by halogens or their atoms, had a stage for which no path to a stable product was found, and the other five were off by 0.8 eV on average (about 80%). RPBE has no dispersion term, so can put a state that dispersion binds, as it does a large adsorbed molecule, far too high. The methods' agreement is therefore also counted without it. A value “on a cluster” is a hybrid's on the slab, corrected to the named method on a cluster that is cut from it, and so isn't independent of that hybrid's."], "members": [{"member": "HF", "note": "Its own record lists a doubt. Its saddle is very loose, or another motion's. A proton is held on the way by the surface's own O, so the surface helps this path as a base or a relay would. The relay gives its proton to a neighbouring silanol, which delivers it at saddle 3, without the relay. Over saddle 2 the five-coordinate Si pseudorotates, which puts the leaving O on its axis, while the relay moves to another silanol. ", "r²SCAN+rVV10": 1.18, "CCSD(T) on a cluster": 1.39, "HSE06-D3(BJ)": 1.37, "rev-vdW-DF2": 1.25, "RPBE": 1.52, "ωB97M-V": 1.28}, {"member": "H₂O", "note": "A proton is held on the way by the surface's own O, so the surface helps this path as a base or a relay would. The relay gives its proton to a neighbouring silanol, which delivers it at saddle 3, without the relay. Over saddle 2 the five-coordinate Si pseudorotates, which puts the leaving O on its axis, while the relay moves to another silanol. ", "r²SCAN+rVV10": 1.15, "CCSD(T) on a cluster": 1.35, "HSE06-D3(BJ)": 1.23, "rev-vdW-DF2": 1.1, "RPBE": 1.34, "ωB97M-V": 1.26}, {"member": "NH₃", "note": "In its adsorbed complex a proton is shared or has passed to a base.", "r²SCAN+rVV10": 1.17, "CCSD(T) on a cluster": 1.2, "HSE06-D3(BJ)": 1.31, "rev-vdW-DF2": 1.32, "RPBE": 1.73, "ωB97M-V": 1.15}, {"member": "none", "r²SCAN+rVV10": 1.63, "CCSD(T) on a cluster": 1.78, "HSE06-D3(BJ)": 1.75, "rev-vdW-DF2": 1.63, "RPBE": 1.73, "ωB97M-V": 1.68}], "agreement": {"margin": 0.03, "all methods but CCSD(T) on a cluster and RPBE": {"on_each_member's_sign": {"agree": 4, "disagree": 0}, "on_each_pair's_order": {"agree": 3, "disagree": 2, "too_close_to_tell": 1}}, "all methods": {"on_each_member's_sign": {"agree": 4, "disagree": 0}, "on_each_pair's_order": {"agree": 2, "disagree": 2, "too_close_to_tell": 2}}, "HSE06-D3(BJ) against r²SCAN+rVV10": {"on_each_member's_sign": {"agree": 4, "disagree": 0}, "on_each_pair's_order": {"agree": 3, "disagree": 0, "too_close_to_tell": 3}, "mean_difference": 0.133, "mean_absolute_difference_as_percent_of_the_mean_size": 10.3, "mean_absolute_difference_in_changes_between_members_as_percent_of_their_mean_size": 24.1}, "rev-vdW-DF2 against r²SCAN+rVV10": {"on_each_member's_sign": {"agree": 4, "disagree": 0}, "on_each_pair's_order": {"agree": 3, "disagree": 0, "too_close_to_tell": 3}, "mean_difference": 0.0425, "mean_absolute_difference_as_percent_of_the_mean_size": 5.3, "mean_absolute_difference_in_changes_between_members_as_percent_of_their_mean_size": 46.2}, "ωB97M-V against r²SCAN+rVV10": {"on_each_member's_sign": {"agree": 4, "disagree": 0}, "on_each_pair's_order": {"agree": 3, "disagree": 0, "too_close_to_tell": 3}, "mean_difference": 0.06, "mean_absolute_difference_as_percent_of_the_mean_size": 5.5, "mean_absolute_difference_in_changes_between_members_as_percent_of_their_mean_size": 30.3}, "CCSD(T) on a cluster against r²SCAN+rVV10": {"on_each_member's_sign": {"agree": 4, "disagree": 0}, "on_each_pair's_order": {"agree": 3, "disagree": 0, "too_close_to_tell": 3}, "mean_difference": 0.148, "mean_absolute_difference_as_percent_of_the_mean_size": 11.5, "mean_absolute_difference_in_changes_between_members_as_percent_of_their_mean_size": 40.7}, "RPBE against r²SCAN+rVV10": {"on_each_member's_sign": {"agree": 4, "disagree": 0}, "on_each_pair's_order": {"agree": 2, "disagree": 0, "too_close_to_tell": 4}, "mean_difference": 0.298, "mean_absolute_difference_as_percent_of_the_mean_size": 23.2, "mean_absolute_difference_in_changes_between_members_as_percent_of_their_mean_size": 105.5}}}, {"quantity": "the largest rise on the whole way from the reactants to the products, any desorption included, in eV", "methods_and_checks": ["Plane-wave PAW DFT on slabs in the DFT code, with no zero-point terms. A learned potential proposed the structures, r²SCAN+rVV10 converged them, and any other method is a single point on those. Where 17 saddles from the same search were set against experiments, mostly for small molecules on silicon and metals, r²SCAN+rVV10's energy from the gas was off by 0.38 eV on average (70% of their mean size), and too low in 16. Against seven measured activation energies of eliminations from silanes, halodisilanes and germanes in the gas, r²SCAN+rVV10 with zero-point terms was off by 0.18 eV on average (8%), and missed our mark on the changes between like reactions (0.28 eV off, or about 100% of their mean size). On those molecules ωB97M-V (7%) and CCSD(T) (5%) met our marks. The highest step of one atom's removal didn't predict the measured activation energies of eight whole etches of Si and SiO₂, and missed our mark. Three of those, all by halogens or their atoms, had a stage for which no path to a stable product was found, and the other five were off by 0.8 eV on average (about 80%). RPBE has no dispersion term, so can put a state that dispersion binds, as it does a large adsorbed molecule, far too high. The methods' agreement is therefore also counted without it. A value “on a cluster” is a hybrid's on the slab, corrected to the named method on a cluster that is cut from it, and so isn't independent of that hybrid's."], "members": [{"member": "HF", "note": "Its own record lists a doubt. Its saddle is very loose, or another motion's. A proton is held on the way by the surface's own O, so the surface helps this path as a base or a relay would. The relay gives its proton to a neighbouring silanol, which delivers it at saddle 3, without the relay. Over saddle 2 the five-coordinate Si pseudorotates, which puts the leaving O on its axis, while the relay moves to another silanol. ", "r²SCAN+rVV10": 1.18, "CCSD(T) on a cluster": 1.39, "HSE06-D3(BJ)": 1.37, "rev-vdW-DF2": 1.25, "RPBE": 1.52, "ωB97M-V": 1.28}, {"member": "H₂O", "note": "A proton is held on the way by the surface's own O, so the surface helps this path as a base or a relay would. The relay gives its proton to a neighbouring silanol, which delivers it at saddle 3, without the relay. Over saddle 2 the five-coordinate Si pseudorotates, which puts the leaving O on its axis, while the relay moves to another silanol. ", "r²SCAN+rVV10": 1.15, "CCSD(T) on a cluster": 1.35, "HSE06-D3(BJ)": 1.23, "rev-vdW-DF2": 1.1, "RPBE": 1.34, "ωB97M-V": 1.26}, {"member": "NH₃", "note": "In its adsorbed complex a proton is shared or has passed to a base.", "r²SCAN+rVV10": 1.17, "CCSD(T) on a cluster": 1.2, "HSE06-D3(BJ)": 1.31, "rev-vdW-DF2": 1.32, "RPBE": 1.73, "ωB97M-V": 1.15}, {"member": "none", "r²SCAN+rVV10": 1.63, "CCSD(T) on a cluster": 1.78, "HSE06-D3(BJ)": 1.75, "rev-vdW-DF2": 1.63, "RPBE": 1.73, "ωB97M-V": 1.68}], "agreement": {"margin": 0.03, "all methods but CCSD(T) on a cluster and RPBE": {"on_each_member's_sign": {"agree": 4, "disagree": 0}, "on_each_pair's_order": {"agree": 3, "disagree": 2, "too_close_to_tell": 1}}, "all methods": {"on_each_member's_sign": {"agree": 4, "disagree": 0}, "on_each_pair's_order": {"agree": 2, "disagree": 2, "too_close_to_tell": 2}}, "HSE06-D3(BJ) against r²SCAN+rVV10": {"on_each_member's_sign": {"agree": 4, "disagree": 0}, "on_each_pair's_order": {"agree": 3, "disagree": 0, "too_close_to_tell": 3}, "mean_difference": 0.133, "mean_absolute_difference_as_percent_of_the_mean_size": 10.3, "mean_absolute_difference_in_changes_between_members_as_percent_of_their_mean_size": 24.1}, "rev-vdW-DF2 against r²SCAN+rVV10": {"on_each_member's_sign": {"agree": 4, "disagree": 0}, "on_each_pair's_order": {"agree": 3, "disagree": 0, "too_close_to_tell": 3}, "mean_difference": 0.0425, "mean_absolute_difference_as_percent_of_the_mean_size": 5.3, "mean_absolute_difference_in_changes_between_members_as_percent_of_their_mean_size": 46.2}, "ωB97M-V against r²SCAN+rVV10": {"on_each_member's_sign": {"agree": 4, "disagree": 0}, "on_each_pair's_order": {"agree": 3, "disagree": 0, "too_close_to_tell": 3}, "mean_difference": 0.06, "mean_absolute_difference_as_percent_of_the_mean_size": 5.5, "mean_absolute_difference_in_changes_between_members_as_percent_of_their_mean_size": 30.3}, "CCSD(T) on a cluster against r²SCAN+rVV10": {"on_each_member's_sign": {"agree": 4, "disagree": 0}, "on_each_pair's_order": {"agree": 3, "disagree": 0, "too_close_to_tell": 3}, "mean_difference": 0.148, "mean_absolute_difference_as_percent_of_the_mean_size": 11.5, "mean_absolute_difference_in_changes_between_members_as_percent_of_their_mean_size": 40.7}, "RPBE against r²SCAN+rVV10": {"on_each_member's_sign": {"agree": 4, "disagree": 0}, "on_each_pair's_order": {"agree": 2, "disagree": 0, "too_close_to_tell": 4}, "mean_difference": 0.298, "mean_absolute_difference_as_percent_of_the_mean_size": 23.2, "mean_absolute_difference_in_changes_between_members_as_percent_of_their_mean_size": 105.5}}}, {"quantity": "the saddle's energy from the gas, in eV", "methods_and_checks": ["Plane-wave PAW DFT on slabs in the DFT code, with no zero-point terms. A learned potential proposed the structures, r²SCAN+rVV10 converged them, and any other method is a single point on those. Where 17 saddles from the same search were set against experiments, mostly for small molecules on silicon and metals, r²SCAN+rVV10's energy from the gas was off by 0.38 eV on average (70% of their mean size), and too low in 16. Against seven measured activation energies of eliminations from silanes, halodisilanes and germanes in the gas, r²SCAN+rVV10 with zero-point terms was off by 0.18 eV on average (8%), and missed our mark on the changes between like reactions (0.28 eV off, or about 100% of their mean size). On those molecules ωB97M-V (7%) and CCSD(T) (5%) met our marks. The highest step of one atom's removal didn't predict the measured activation energies of eight whole etches of Si and SiO₂, and missed our mark. Three of those, all by halogens or their atoms, had a stage for which no path to a stable product was found, and the other five were off by 0.8 eV on average (about 80%). RPBE has no dispersion term, so can put a state that dispersion binds, as it does a large adsorbed molecule, far too high. The methods' agreement is therefore also counted without it. A value “on a cluster” is a hybrid's on the slab, corrected to the named method on a cluster that is cut from it, and so isn't independent of that hybrid's."], "members": [{"member": "HF", "note": "Its own record lists a doubt. Its saddle is very loose, or another motion's. A proton is held on the way by the surface's own O, so the surface helps this path as a base or a relay would. The relay gives its proton to a neighbouring silanol, which delivers it at saddle 3, without the relay. Over saddle 2 the five-coordinate Si pseudorotates, which puts the leaving O on its axis, while the relay moves to another silanol. ", "r²SCAN+rVV10": -0.01, "CCSD(T) on a cluster": 0.41, "HSE06-D3(BJ)": 0.28, "rev-vdW-DF2": 0.15, "RPBE": 0.86, "ωB97M-V": 0.27}, {"member": "H₂O", "note": "A proton is held on the way by the surface's own O, so the surface helps this path as a base or a relay would. The relay gives its proton to a neighbouring silanol, which delivers it at saddle 3, without the relay. Over saddle 2 the five-coordinate Si pseudorotates, which puts the leaving O on its axis, while the relay moves to another silanol. ", "r²SCAN+rVV10": 0.06, "CCSD(T) on a cluster": 0.45, "HSE06-D3(BJ)": 0.28, "rev-vdW-DF2": 0.16, "RPBE": 0.9, "ωB97M-V": 0.32}, {"member": "NH₃", "note": "In its adsorbed complex a proton is shared or has passed to a base.", "r²SCAN+rVV10": -0.29, "CCSD(T) on a cluster": 0.06, "HSE06-D3(BJ)": -0.04, "rev-vdW-DF2": -0.05, "RPBE": 0.86, "ωB97M-V": -0.04}, {"member": "none", "r²SCAN+rVV10": 1.06, "CCSD(T) on a cluster": 1.32, "HSE06-D3(BJ)": 1.23, "rev-vdW-DF2": 1.11, "RPBE": 1.49, "ωB97M-V": 1.21}], "agreement": {"margin": 0.03, "all methods but CCSD(T) on a cluster and RPBE": {"on_each_member's_sign": {"agree": 3, "disagree": 0, "too_close_to_tell": 1}, "on_each_pair's_order": {"agree": 5, "disagree": 0, "too_close_to_tell": 1}}, "all methods": {"on_each_member's_sign": {"agree": 2, "disagree": 1, "too_close_to_tell": 1}, "on_each_pair's_order": {"agree": 4, "disagree": 0, "too_close_to_tell": 2}}, "HSE06-D3(BJ) against r²SCAN+rVV10": {"on_each_member's_sign": {"agree": 3, "disagree": 0, "too_close_to_tell": 1}, "on_each_pair's_order": {"agree": 5, "disagree": 0, "too_close_to_tell": 1}, "mean_difference": 0.232, "mean_absolute_difference_as_percent_of_the_mean_size": 65.5, "mean_absolute_difference_in_changes_between_members_as_percent_of_their_mean_size": 9.5}, "rev-vdW-DF2 against r²SCAN+rVV10": {"on_each_member's_sign": {"agree": 3, "disagree": 0, "too_close_to_tell": 1}, "on_each_pair's_order": {"agree": 5, "disagree": 0, "too_close_to_tell": 1}, "mean_difference": 0.138, "mean_absolute_difference_as_percent_of_the_mean_size": 38.7, "mean_absolute_difference_in_changes_between_members_as_percent_of_their_mean_size": 15.3}, "ωB97M-V against r²SCAN+rVV10": {"on_each_member's_sign": {"agree": 3, "disagree": 0, "too_close_to_tell": 1}, "on_each_pair's_order": {"agree": 6, "disagree": 0}, "mean_difference": 0.235, "mean_absolute_difference_as_percent_of_the_mean_size": 66.2, "mean_absolute_difference_in_changes_between_members_as_percent_of_their_mean_size": 9.7}, "CCSD(T) on a cluster against r²SCAN+rVV10": {"on_each_member's_sign": {"agree": 2, "disagree": 1, "too_close_to_tell": 1}, "on_each_pair's_order": {"agree": 6, "disagree": 0}, "mean_difference": 0.355, "mean_absolute_difference_as_percent_of_the_mean_size": 100.0, "mean_absolute_difference_in_changes_between_members_as_percent_of_their_mean_size": 12.6}, "RPBE against r²SCAN+rVV10": {"on_each_member's_sign": {"agree": 2, "disagree": 1, "too_close_to_tell": 1}, "on_each_pair's_order": {"agree": 5, "disagree": 0, "too_close_to_tell": 1}, "mean_difference": 0.823, "mean_absolute_difference_as_percent_of_the_mean_size": 231.7, "mean_absolute_difference_in_changes_between_members_as_percent_of_their_mean_size": 53.2}}}, {"quantity": "the adsorption energy, in eV", "methods_and_checks": ["Plane-wave PAW DFT on slabs in the DFT code, with no zero-point terms. A learned potential proposed the structures, r²SCAN+rVV10 converged them, and any other method is a single point on those. Where 17 saddles from the same search were set against experiments, mostly for small molecules on silicon and metals, r²SCAN+rVV10's energy from the gas was off by 0.38 eV on average (70% of their mean size), and too low in 16. Against seven measured activation energies of eliminations from silanes, halodisilanes and germanes in the gas, r²SCAN+rVV10 with zero-point terms was off by 0.18 eV on average (8%), and missed our mark on the changes between like reactions (0.28 eV off, or about 100% of their mean size). On those molecules ωB97M-V (7%) and CCSD(T) (5%) met our marks. The highest step of one atom's removal didn't predict the measured activation energies of eight whole etches of Si and SiO₂, and missed our mark. Three of those, all by halogens or their atoms, had a stage for which no path to a stable product was found, and the other five were off by 0.8 eV on average (about 80%). RPBE has no dispersion term, so can put a state that dispersion binds, as it does a large adsorbed molecule, far too high. The methods' agreement is therefore also counted without it. A value “on a cluster” is a hybrid's on the slab, corrected to the named method on a cluster that is cut from it, and so isn't independent of that hybrid's."], "members": [{"member": "HF", "note": "Its own record lists a doubt.", "r²SCAN+rVV10": -1.19, "CCSD(T) on a cluster": -0.98, "HSE06-D3(BJ)": -1.09, "rev-vdW-DF2": -1.1, "RPBE": -0.66, "ωB97M-V": -1.01}, {"member": "H₂O", "r²SCAN+rVV10": -1.09, "CCSD(T) on a cluster": -0.9, "HSE06-D3(BJ)": -0.95, "rev-vdW-DF2": -0.95, "RPBE": -0.43, "ωB97M-V": -0.95}, {"member": "NH₃", "note": "In its adsorbed complex a proton is shared or has passed to a base.", "r²SCAN+rVV10": -1.46, "CCSD(T) on a cluster": -1.1, "HSE06-D3(BJ)": -1.34, "rev-vdW-DF2": -1.37, "RPBE": -0.72, "ωB97M-V": -1.18}, {"member": "none", "r²SCAN+rVV10": -0.57, "CCSD(T) on a cluster": -0.46, "HSE06-D3(BJ)": -0.52, "rev-vdW-DF2": -0.52, "RPBE": -0.24, "ωB97M-V": -0.47}], "agreement": {"margin": 0.03, "all methods but CCSD(T) on a cluster and RPBE": {"on_each_member's_sign": {"agree": 4, "disagree": 0}, "on_each_pair's_order": {"agree": 6, "disagree": 0}}, "all methods": {"on_each_member's_sign": {"agree": 4, "disagree": 0}, "on_each_pair's_order": {"agree": 6, "disagree": 0}}, "HSE06-D3(BJ) against r²SCAN+rVV10": {"on_each_member's_sign": {"agree": 4, "disagree": 0}, "on_each_pair's_order": {"agree": 6, "disagree": 0}, "mean_difference": 0.102, "mean_absolute_difference_as_percent_of_the_mean_size": 9.5, "mean_absolute_difference_in_changes_between_members_as_percent_of_their_mean_size": 10.5}, "rev-vdW-DF2 against r²SCAN+rVV10": {"on_each_member's_sign": {"agree": 4, "disagree": 0}, "on_each_pair's_order": {"agree": 6, "disagree": 0}, "mean_difference": 0.0925, "mean_absolute_difference_as_percent_of_the_mean_size": 8.6, "mean_absolute_difference_in_changes_between_members_as_percent_of_their_mean_size": 9.7}, "ωB97M-V against r²SCAN+rVV10": {"on_each_member's_sign": {"agree": 4, "disagree": 0}, "on_each_pair's_order": {"agree": 6, "disagree": 0}, "mean_difference": 0.175, "mean_absolute_difference_as_percent_of_the_mean_size": 16.2, "mean_absolute_difference_in_changes_between_members_as_percent_of_their_mean_size": 20.9}, "CCSD(T) on a cluster against r²SCAN+rVV10": {"on_each_member's_sign": {"agree": 4, "disagree": 0}, "on_each_pair's_order": {"agree": 6, "disagree": 0}, "mean_difference": 0.217, "mean_absolute_difference_as_percent_of_the_mean_size": 20.2, "mean_absolute_difference_in_changes_between_members_as_percent_of_their_mean_size": 27.8}, "RPBE against r²SCAN+rVV10": {"on_each_member's_sign": {"agree": 4, "disagree": 0}, "on_each_pair's_order": {"agree": 6, "disagree": 0}, "mean_difference": 0.565, "mean_absolute_difference_as_percent_of_the_mean_size": 52.4, "mean_absolute_difference_in_changes_between_members_as_percent_of_their_mean_size": 49.1}}}, {"quantity": "the reaction energy, in eV", "methods_and_checks": ["Plane-wave PAW DFT on slabs in the DFT code, with no zero-point terms. A learned potential proposed the structures, r²SCAN+rVV10 converged them, and any other method is a single point on those. Where 17 saddles from the same search were set against experiments, mostly for small molecules on silicon and metals, r²SCAN+rVV10's energy from the gas was off by 0.38 eV on average (70% of their mean size), and too low in 16. Against seven measured activation energies of eliminations from silanes, halodisilanes and germanes in the gas, r²SCAN+rVV10 with zero-point terms was off by 0.18 eV on average (8%), and missed our mark on the changes between like reactions (0.28 eV off, or about 100% of their mean size). On those molecules ωB97M-V (7%) and CCSD(T) (5%) met our marks. The highest step of one atom's removal didn't predict the measured activation energies of eight whole etches of Si and SiO₂, and missed our mark. Three of those, all by halogens or their atoms, had a stage for which no path to a stable product was found, and the other five were off by 0.8 eV on average (about 80%). RPBE has no dispersion term, so can put a state that dispersion binds, as it does a large adsorbed molecule, far too high. The methods' agreement is therefore also counted without it. A value “on a cluster” is a hybrid's on the slab, corrected to the named method on a cluster that is cut from it, and so isn't independent of that hybrid's. A relay comes back unchanged, so it can't change this energy. Any differences here only show which forms of the surface and the product each case's search found."], "members": [{"member": "HF", "note": "Its own record lists a doubt. It's to the lowest product found. The path's own is -0.06 eV in r²SCAN+rVV10.", "r²SCAN+rVV10": -0.4, "CCSD(T) on a cluster": -0.29, "HSE06-D3(BJ)": -0.22, "rev-vdW-DF2": -0.25, "RPBE": -0.04, "ωB97M-V": -0.33}, {"member": "H₂O", "note": "It's to the lowest product found. The path's own is -0.06 eV in r²SCAN+rVV10.", "r²SCAN+rVV10": -0.4, "CCSD(T) on a cluster": -0.29, "HSE06-D3(BJ)": -0.22, "rev-vdW-DF2": -0.26, "RPBE": -0.04, "ωB97M-V": -0.33}, {"member": "NH₃", "note": "In its adsorbed complex a proton is shared or has passed to a base.", "r²SCAN+rVV10": -0.4, "CCSD(T) on a cluster": -0.29, "HSE06-D3(BJ)": -0.22, "rev-vdW-DF2": -0.25, "RPBE": -0.04, "ωB97M-V": -0.33}, {"member": "none", "note": "It's to the lowest product found, which is at another bond or site than the path. The path's own is -0.13 eV in r²SCAN+rVV10.", "r²SCAN+rVV10": -0.4, "CCSD(T) on a cluster": -0.29, "HSE06-D3(BJ)": -0.22, "rev-vdW-DF2": -0.25, "RPBE": -0.04, "ωB97M-V": -0.33}], "agreement": {"margin": 0.03, "all methods but CCSD(T) on a cluster and RPBE": {"on_each_member's_sign": {"agree": 4, "disagree": 0}, "on_each_pair's_order": {"agree": 0, "disagree": 0, "too_close_to_tell": 6}}, "all methods": {"on_each_member's_sign": {"agree": 4, "disagree": 0}, "on_each_pair's_order": {"agree": 0, "disagree": 0, "too_close_to_tell": 6}}, "HSE06-D3(BJ) against r²SCAN+rVV10": {"on_each_member's_sign": {"agree": 4, "disagree": 0}, "on_each_pair's_order": {"agree": 0, "disagree": 0, "too_close_to_tell": 6}, "mean_difference": 0.18, "mean_absolute_difference_as_percent_of_the_mean_size": 45.0, "mean_absolute_difference_in_changes_between_members_as_percent_of_their_mean_size": null}, "rev-vdW-DF2 against r²SCAN+rVV10": {"on_each_member's_sign": {"agree": 4, "disagree": 0}, "on_each_pair's_order": {"agree": 0, "disagree": 0, "too_close_to_tell": 6}, "mean_difference": 0.148, "mean_absolute_difference_as_percent_of_the_mean_size": 36.9, "mean_absolute_difference_in_changes_between_members_as_percent_of_their_mean_size": null}, "ωB97M-V against r²SCAN+rVV10": {"on_each_member's_sign": {"agree": 4, "disagree": 0}, "on_each_pair's_order": {"agree": 0, "disagree": 0, "too_close_to_tell": 6}, "mean_difference": 0.07, "mean_absolute_difference_as_percent_of_the_mean_size": 17.5, "mean_absolute_difference_in_changes_between_members_as_percent_of_their_mean_size": null}, "CCSD(T) on a cluster against r²SCAN+rVV10": {"on_each_member's_sign": {"agree": 4, "disagree": 0}, "on_each_pair's_order": {"agree": 0, "disagree": 0, "too_close_to_tell": 6}, "mean_difference": 0.11, "mean_absolute_difference_as_percent_of_the_mean_size": 27.5, "mean_absolute_difference_in_changes_between_members_as_percent_of_their_mean_size": null}, "RPBE against r²SCAN+rVV10": {"on_each_member's_sign": {"agree": 4, "disagree": 0}, "on_each_pair's_order": {"agree": 0, "disagree": 0, "too_close_to_tell": 6}, "mean_difference": 0.36, "mean_absolute_difference_as_percent_of_the_mean_size": 90.0, "mean_absolute_difference_in_changes_between_members_as_percent_of_their_mean_size": null}}}]}